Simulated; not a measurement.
{"material": "amorphous SiO₂/largely crystalline HfO₂ with an oxide layer of 50% Dy and 50% Sm", "family": "dipole layers between amorphous silica and largely crystalline hafnia", "design": {"dopant": "Dy", "codopant": "Sm", "share": 50}, "added_cations_1e14_per_cm2": {"Dy": 3.63, "Sm": 3.63}, "method": "Learned potentials made this structure. NEP89 quenched the two films, and PET-MAD relaxed them, and then, with every mass set to 25 u, melted the middle of the stack at 5000 K, held it at 3200 K for 4.5 ps, cooled it to 1400 K in 9 ps and then to 100 K, and relaxed it. r²SCAN in our DFT code at 500 eV (PAW, Γ point, dipole correction) then relaxed it for up to 12 steps, towards 0.12 eV/Å. Atoms tagged 0 stayed where the potentials put them, and those tagged 2 moved as one body. The undoped stacks' and crystalline oxides' values were calculated beforehand in our DFT code, with the same PAW files. A threshold shift is the vacuum step of a blank, which is the same stack with a layer of HfO₂, less this stack's. The learned potential is poor for open 4f shells, so it melted Y in place of Dy, and only the DFT relaxation tells the two apart. There Dy is trivalent, with its 4f electrons held in the core, so their levels are left out of the gap. The learned potential is poor for open 4f shells, so it melted Y in place of Sm, and only the DFT relaxation tells the two apart. There Sm is trivalent, with its 4f electrons held in the core, so their levels are left out of the gap.", "check_against_measurements": "This method missed its check: for six elements, differences between mean shifts were 0.32 V off, where 0.25 was allowed and predicting no change gives 0.44. That supports a large change's direction, and not its size. The other quantities are unchecked. Measured with Dy alone, in other stacks: about −0.25 V from a 1 nm cap, of which an unknown share reached the interface (Van Elshocht et al., Journal of Vacuum Science and Technology B 27, 209, 2009). No measured shift was compared for Sm.", "limits": "There is no silicon channel, gate metal or fixed charge, and the layer was put at the interface by hand. The potentials have no explicit long-range electrostatics. PET-MAD's energies favour large dipoles more than r²SCAN's do, so it probably exaggerates differences between layers. The slab's free faces can set its gap. The melt's height is fixed by an assumed volume for each oxide, which the added thickness mostly repeats.", "note": "This is one small glass. Its step scatters from glass to glass by 0.6 to 1.2 V, depending on the layer, so only the mean of many is a prediction. A state's shares are as our DFT code divides it among the atoms, and another division would give other shares.", "caution": "Some of these results are doubtful; see the notes after them.", "zero_of_the_shifts": "The blank only adds HfO₂ to HfO₂, which should shift nothing, yet its vacuum step lies 0.26 ± 0.05 V from that of the stack with no layer, for an unknown cause. So the zero of these shifts is unsure by about that much, and those from the blank were mostly more negative than the measured ones.", "threshold_shift_of_all_cells_V": {"mean": -0.524, "standard_error": 0.077, "cells": 128, "mean_from_the_stack_with_no_layer": -0.259}, "r2SCAN": {"vacuum_step_hafnia_less_silica_eV": -1.261, "slab_gap_eV": 4.169, "highest_filled_state_shares": {"Si": 0.0, "O": 0.93, "Hf": 0.01, "Dy": 0.06, "Sm": 0.0}, "lowest_empty_state_shares": {"Si": 0.0, "O": 0.41, "Hf": 0.57, "Dy": 0.01, "Sm": 0.01}, "threshold_shift_V": -0.219, "largest_force_left_eV_per_angstrom": 0.084, "dopants": {"Dy": {"effective_coordination_number": 5.13, "oxygen_bond_angstrom": 2.245, "share_of_its_oxygens_on_Si": 0.26, "share_of_its_oxygens_on_Hf": 0.74}, "Sm": {"effective_coordination_number": 5.43, "oxygen_bond_angstrom": 2.324, "share_of_its_oxygens_on_Si": 0.5, "share_of_its_oxygens_on_Hf": 0.59}}, "Si_O_Si_bridges": 42, "oxygens_on_one_Si": 12, "O_O_bonds": 0}, "structure_from_the_learned_potentials": {"cell_angstrom": [10.5, 10.5, 29.0], "elements": "Si O Si O O O O O O Si O O Si O O O Si O O O Si O O O Si O O O O O Si O Si Si Si Si Si Si O O O O O Si Si O O O Si O O Si O Si Si O O Si O Si O O O O Si O O O O O Si O O Hf O O O O O O O O Hf Hf O Hf O O Hf O O O O O O O O O Hf Hf Hf Hf Hf Hf Hf O Hf O O O O O Hf Hf Hf Hf O O O Hf O O O Hf O O O Hf O O O O O Hf Hf O O O O Hf O Hf O O O Dy O O O O O Dy O Sm O Sm Sm O Dy Dy O O Sm O", "tags": "00101001100001000111111100000101000011100011011011010110011001000110111021122122111211212121211222121211122111121121221122221122221212211212122111111111111111111111", "positions_angstrom": [[4.132, 8.754, 6.028], [2.688, 8.373, 5.326], [8.759, 8.492, 14.151], [7.721, 10.191, 6.389], [8.038, 8.115, 12.722], [3.812, 10.216, 6.636], [1.936, 1.716, 6.146], [4.077, 2.639, 10.364], [3.81, 8.489, 12.469], [5.612, 3.394, 6.74], [0.353, 2.418, 8.236], [10.269, 0.332, 6.742], [8.254, 7.881, 8.563], [9.346, 2.974, 10.398], [8.756, 3.938, 7.998], [3.432, 5.638, 8.446], [9.342, 2.672, 8.829], [2.16, 0.436, 13.129], [1.574, 8.827, 11.259], [6.535, 2.043, 10.494], [4.38, 7.025, 13.277], [5.806, 4.544, 10.738], [7.968, 2.592, 12.619], [1.579, 6.364, 10.268], [0.407, 1.832, 6.698], [3.043, 1.366, 8.416], [9.001, 9.326, 8.546], [4.945, 4.82, 6.316], [0.233, 7.231, 5.647], [9.853, 7.356, 10.979], [9.237, 6.753, 6.086], [3.543, 7.954, 9.793], [8.638, 3.799, 6.371], [2.546, 6.866, 9.071], [3.883, 5.871, 6.891], [1.753, 7.31, 6.173], [0.873, 7.321, 11.391], [6.855, 1.552, 12.006], [3.704, 10.455, 10.621], [9.83, 2.774, 5.87], [2.514, 5.866, 5.996], [5.71, 3.415, 8.344], [10.181, 4.256, 12.639], [1.437, 1.671, 12.36], [7.04, 8.724, 6.17], [6.102, 4.438, 13.471], [2.27, 2.884, 13.109], [8.46, 1.379, 8.352], [5.543, 3.191, 9.937], [10.347, 1.68, 12.501], [4.424, 7.41, 6.916], [8.32, 7.15, 11.425], [5.634, 8.903, 5.366], [6.321, 5.223, 12.122], [9.453, 2.981, 12.033], [9.16, 6.843, 7.709], [8.917, 5.226, 5.658], [3.139, 1.386, 10.008], [7.632, 7.522, 10.009], [3.354, 1.25, 6.847], [6.888, 8.104, 7.691], [1.013, 6.988, 12.95], [7.098, 3.296, 6.074], [4.581, 2.198, 6.336], [8.854, 0.055, 7.502], [1.74, 1.631, 10.761], [7.238, 0.021, 12.049], [1.863, 7.658, 7.793], [7.87, 5.671, 11.843], [5.496, 6.642, 12.179], [3.198, 8.966, 10.992], [8.114, 7.74, 5.423], [9.318, 1.55, 23.62], [7.047, 1.636, 18.141], [8.292, 3.303, 18.198], [6.509, 1.548, 23.67], [9.319, 5.052, 23.617], [8.257, 8.548, 20.018], [1.579, 3.299, 21.858], [4.074, 8.549, 23.621], [3.147, 7.024, 17.89], [2.076, 8.549, 16.006], [1.622, 8.552, 18.171], [0.113, 10.297, 23.247], [4.255, 2.814, 15.398], [4.242, 3.252, 19.441], [4.069, 1.555, 23.616], [8.346, 6.859, 18.014], [7.946, 1.55, 22.147], [5.543, 1.559, 13.06], [4.11, 6.798, 21.661], [7.645, 9.31, 14.999], [9.325, 8.551, 23.62], [2.928, 8.543, 19.972], [0.584, 4.95, 15.918], [4.066, 5.053, 23.621], [6.508, 5.048, 23.671], [4.104, 3.306, 21.661], [6.956, 5.059, 18.315], [5.363, 6.799, 23.247], [6.92, 8.544, 18.484], [2.698, 5.05, 22.145], [9.586, 3.254, 19.653], [9.675, 6.795, 19.569], [4.334, 6.79, 19.564], [6.829, 3.3, 21.857], [0.116, 6.799, 23.242], [5.436, 5.014, 19.679], [8.218, 10.287, 18.019], [5.472, 1.514, 19.445], [8.223, 1.48, 20.005], [9.355, 3.298, 21.663], [9.436, 5.993, 16.361], [3.783, 1.636, 14.024], [7.946, 5.05, 22.146], [4.292, 10.3, 19.536], [9.358, 10.298, 21.663], [1.26, 5.05, 23.668], [0.197, 1.663, 19.248], [9.641, 10.315, 19.496], [1.259, 1.548, 23.674], [6.515, 8.551, 23.672], [6.832, 10.298, 21.855], [5.358, 3.3, 23.245], [5.639, 9.936, 17.762], [0.339, 6.944, 17.741], [6.834, 6.801, 21.86], [5.366, 10.298, 23.245], [1.582, 10.3, 21.858], [4.109, 10.296, 21.664], [0.261, 8.532, 19.776], [9.359, 6.801, 21.66], [2.893, 3.292, 17.973], [2.701, 8.551, 22.147], [2.695, 1.55, 22.147], [3.03, 1.493, 20.008], [2.954, 5.14, 19.954], [1.585, 6.801, 21.853], [5.805, 6.904, 17.941], [0.109, 3.298, 23.247], [5.807, 3.398, 17.747], [7.951, 8.55, 22.148], [1.266, 8.548, 23.67], [3.046, 10.11, 17.919], [4.229, 10.333, 14.813], [1.871, 5.192, 17.877], [5.075, 7.745, 14.549], [0.275, 10.049, 17.741], [5.512, 8.555, 19.915], [0.628, 1.53, 15.872], [9.238, 7.113, 14.838], [1.749, 1.414, 17.634], [10.045, 9.484, 14.184], [6.354, 3.422, 15.338], [3.284, 5.969, 13.671], [1.377, 4.87, 13.807], [4.23, 8.721, 16.363], [8.19, 5.151, 20.019], [9.376, 0.392, 15.943], [1.653, 8.968, 13.981], [0.154, 4.916, 19.265], [7.474, 1.66, 16.143], [6.0, 9.635, 13.55], [7.684, 5.006, 16.303]]}, "structure_after_r2SCAN": {"cell_angstrom": [10.5, 10.5, 29.0], "elements": "Si O Si O O O O O O Si O O Si O O O Si O O O Si O O O Si O O O O O Si O Si Si Si Si Si Si O O O O O Si Si O O O Si O O Si O Si Si O O Si O Si O O O O Si O O O O O Si O O Hf O O O O O O O O Hf Hf O Hf O O Hf O O O O O O O O O Hf Hf Hf Hf Hf Hf Hf O Hf O O O O O Hf Hf Hf Hf O O O Hf O O O Hf O O O Hf O O O O O Hf Hf O O O O Hf O Hf O O O Dy O O O O O Dy O Sm O Sm Sm O Dy Dy O O Sm O", "tags": "00101001100001000111111100000101000011100011011011010110011001000110111021122122111211212121211222121211122111121121221122221122221212211212122111111111111111111111", "positions_angstrom": [[4.132, 8.754, 6.028], [2.688, 8.373, 5.326], [8.93, 8.584, 14.112], [7.721, 10.191, 6.389], [8.19, 8.181, 12.688], [3.812, 10.216, 6.636], [1.936, 1.716, 6.146], [4.127, 2.618, 10.379], [3.855, 8.538, 12.434], [5.612, 3.394, 6.74], [0.353, 2.418, 8.236], [10.269, 0.332, 6.742], [8.254, 7.881, 8.563], [9.395, 2.968, 10.396], [8.756, 3.938, 7.998], [3.432, 5.638, 8.446], [9.342, 2.672, 8.829], [2.218, 0.425, 13.137], [1.617, 8.831, 11.209], [6.638, 2.176, 10.479], [4.497, 7.099, 13.2], [5.79, 4.643, 10.641], [8.055, 2.76, 12.643], [1.618, 6.34, 10.278], [0.407, 1.832, 6.698], [3.043, 1.366, 8.416], [9.001, 9.326, 8.546], [4.945, 4.82, 6.316], [0.233, 7.231, 5.647], [9.897, 7.359, 10.894], [9.237, 6.753, 6.086], [3.573, 7.944, 9.768], [8.638, 3.799, 6.371], [2.546, 6.866, 9.071], [3.883, 5.871, 6.891], [1.753, 7.31, 6.173], [0.907, 7.329, 11.362], [7.023, 1.676, 11.964], [3.767, 10.454, 10.589], [9.83, 2.774, 5.87], [2.514, 5.866, 5.996], [5.71, 3.415, 8.344], [10.277, 4.359, 12.55], [1.503, 1.65, 12.352], [7.04, 8.724, 6.17], [6.022, 4.559, 13.345], [2.403, 2.863, 13.004], [8.46, 1.379, 8.352], [5.559, 3.236, 9.928], [10.419, 1.763, 12.545], [4.424, 7.41, 6.916], [8.39, 7.184, 11.395], [5.634, 8.903, 5.366], [6.33, 5.321, 12.005], [9.549, 3.061, 12.018], [9.16, 6.843, 7.709], [8.917, 5.226, 5.658], [3.174, 1.382, 10.0], [7.637, 7.565, 10.02], [3.354, 1.25, 6.847], [6.888, 8.104, 7.691], [1.043, 7.017, 12.916], [7.098, 3.296, 6.074], [4.581, 2.198, 6.336], [8.854, 0.055, 7.502], [1.765, 1.573, 10.748], [7.543, 0.189, 11.959], [1.863, 7.658, 7.793], [7.908, 5.713, 11.814], [5.553, 6.769, 12.024], [3.237, 8.972, 10.951], [8.114, 7.74, 5.423], [9.532, 1.686, 23.522], [7.221, 1.714, 18.068], [8.462, 3.428, 18.1], [6.723, 1.684, 23.572], [9.533, 5.188, 23.519], [8.467, 8.677, 19.926], [1.793, 3.435, 21.76], [4.289, 8.684, 23.523], [3.323, 7.129, 17.824], [2.257, 8.63, 15.958], [1.825, 8.693, 18.085], [0.328, 10.433, 23.148], [4.346, 2.797, 15.322], [4.442, 3.399, 19.343], [4.284, 1.691, 23.518], [8.521, 6.979, 17.943], [8.161, 1.685, 22.049], [5.701, 1.615, 12.986], [4.324, 6.934, 21.563], [7.798, 9.382, 14.949], [9.539, 8.686, 23.522], [3.139, 8.682, 19.877], [0.721, 5.041, 15.934], [4.28, 5.188, 23.523], [6.722, 5.184, 23.573], [4.318, 3.442, 21.563], [7.148, 5.168, 18.218], [5.578, 6.935, 23.148], [7.132, 8.695, 18.415], [2.912, 5.186, 22.047], [9.764, 3.392, 19.549], [9.873, 6.946, 19.488], [4.53, 6.933, 19.473], [7.044, 3.435, 21.759], [0.33, 6.935, 23.144], [5.635, 5.168, 19.566], [8.458, 10.406, 17.93], [5.675, 1.676, 19.407], [8.425, 1.606, 19.902], [9.57, 3.434, 21.565], [9.603, 6.117, 16.323], [3.918, 1.641, 13.928], [8.16, 5.185, 22.048], [4.494, 10.464, 19.449], [9.572, 10.434, 21.564], [1.474, 5.186, 23.57], [0.401, 1.808, 19.167], [9.868, 10.463, 19.408], [1.473, 1.684, 23.576], [6.73, 8.686, 23.574], [7.047, 10.434, 21.756], [5.573, 3.435, 23.146], [5.896, 10.169, 17.734], [0.515, 7.091, 17.672], [7.048, 6.936, 21.762], [5.58, 10.433, 23.147], [1.797, 10.436, 21.76], [4.323, 10.432, 21.565], [0.466, 8.682, 19.695], [9.573, 6.936, 21.562], [3.097, 3.437, 17.883], [2.916, 8.686, 22.048], [2.909, 1.686, 22.049], [3.224, 1.629, 19.9], [3.157, 5.274, 19.867], [1.799, 6.937, 21.754], [5.984, 7.086, 17.824], [0.324, 3.434, 23.149], [5.98, 3.508, 17.658], [8.165, 8.685, 22.05], [1.48, 8.684, 23.571], [3.258, 10.249, 17.827], [4.403, 10.365, 14.694], [2.043, 5.317, 17.825], [5.288, 7.751, 14.438], [0.501, 10.204, 17.646], [5.718, 8.698, 19.821], [0.753, 1.779, 15.846], [9.433, 7.21, 14.783], [1.957, 1.563, 17.556], [10.213, 9.576, 14.141], [6.511, 3.493, 15.22], [3.366, 6.112, 13.646], [1.515, 4.846, 13.811], [4.495, 8.755, 16.316], [8.384, 5.275, 19.919], [9.584, 0.523, 15.877], [1.796, 8.919, 13.931], [0.342, 5.056, 19.201], [7.678, 1.73, 16.076], [6.183, 9.671, 13.368], [7.852, 5.14, 16.215]]}, "notes_on_the_results": {"known_limit": "Where our DFT code holds a lanthanide's 4f shell in the core, it uses pslibrary's PAW files with an added f projector. That projector was set by agreement with VASP, so a repeat in VASP isn't wholly independent. "}, "run_times": ["melt and quench of 2 cells with the learned potential PET-MAD, 64 runs (164 atoms): 3,714 to 6,602 s each on 4 vCPUs (AMD EPYC).", "r²SCAN relaxation in our DFT code, 128 runs (164 atoms): 125 to 1,239 s each on 16 vCPUs (AMD EPYC, Intel Xeon).", "HSE06 single point in our DFT code, 4 runs (164 atoms): 522 to 854 s each on 16 vCPUs (AMD EPYC, Intel Xeon)."]}